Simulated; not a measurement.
{"formula": "PbBr2", "space_group": "Pnma", "property": "relaxed structure and ground state", "method": {"name": "r²SCAN", "program": "VASP 6.6.1", "in_general": "The crystal is relaxed with density functional theory in VASP, a plane-wave PAW code, using r²SCAN, a meta-GGA functional, with spin. DFT starts from a learned potential's guess (PET-MAD or PET-OMat) where that lies near the starting structure, and from the starting structure too where the guess goes far. A few collinear magnetic orders are tried wherever a moment survives, and the relaxation keeps the starting symmetry unless such an order lowers it. All this is at 0 K, for perfectly ordered crystals, without zero-point energy, spin–orbit coupling, a Hubbard U or long-range dispersion forces. VASP gives the energies, forces and stresses, and our own optimiser moves the atoms and the cell, with the stress corrected for the finite cutoff.", "caveats": ["Spin–orbit coupling, which is left out, may narrow this gap. In our tests on 186 insulators with lead, pooled over methods from PBE and r²SCAN to hybrids and G₀W₀, it took 0.3 eV off the gap in the median, and up to 1.4."]}, "values": {"volume_Å3_per_atom": 31.51, "density_g_per_cm3": 6.45, "formation_energy_eV_per_atom": -1.063, "cohesive_energy_eV_per_atom": 2.88, "band_gap_eV": 3.54, "least_direct_gap_eV": 3.66, "magnetic_order": "none"}, "structure": {"cell": {"a": 8.142, "b": 4.74, "c": 9.798}, "sites": [["Pb", "4c", 0.2327, 0.25, 0.0804], ["Br", "4c", 0.0126, 0.25, 0.8426], ["Br", "4c", 0.1415, 0.25, 0.417]], "relaxed_in": "r²SCAN", "starting_structure": "a measured one from the Crystallography Open Database", "before_relaxation": {"space_group": "Pnma", "cell": {"a": 8.068, "b": 4.767, "c": 9.466}, "sites": [["Pb", "4c", 0.235, 0.25, 0.087], ["Br", "4c", 0.02, 0.25, 0.83], ["Br", "4c", 0.14, 0.25, 0.43]]}}, "measured": ["Measured at an unlisted temperature: a = 8.068 Å, b = 4.767 Å and c = 9.466 Å (Wyckoff, Crystal Structures, volume 1, 1963; COD 9009196). The relaxed volume is 3.9% larger. In the measured cell, the relaxed fractional coordinates put every atom within 0.14 Å of its measured place."], "notes_on_the_results": {"notes": ["Relaxed PbBr₂: space group Pnma, 12 atoms in the primitive cell, 31.51 Å³ per atom, 6.45 g/cm³", "Neighbours: Pb has 7 Br at 2.94 to 3.38 Å. Br1 has 3 Pb (1 at 2.94 and 2 at 3.19 Å). Br2 has 4 Pb (2 at 3.04, 1 at 3.33 and 1 at 3.38 Å).", "Formation energy: −1.063 eV per atom, from fcc Pb (space group Fm-3m) and solid Br₂ (space group Cmce).", "Cohesive energy: 2.88 eV per atom, from free atoms. The elements' own are Pb 2.81, Br 1.32. These all leave out spin–orbit coupling, which usually lowers a free atom's energy more than a bound one's, and so would probably lower the crystal's cohesive energy by up to about 0.58 eV per atom.", "Magnetism: no moments survive from a start with parallel spins.", "Band gap (r²SCAN): 3.54 eV, indirect, from a point near k = (0, 0.33, 0) to a point near k = (0.42, 0, 0.4). The least direct gap is 3.66 eV, at a point near k = (0.38, 0, 0.4). Spin–orbit coupling, which is left out, may narrow this gap. In our tests on 186 insulators with lead, pooled over methods from PBE and r²SCAN to hybrids and G₀W₀, it took 0.3 eV off the gap in the median, and up to 1.4. Here k is in the reciprocal axes of the conventional cell."]}, "run_times": {"this_calculation": ["VASP, r²SCAN single point (12 atoms, 16 k-points, spin-polarised, light settings): 3.1 min on 4 vCPUs (Intel Xeon).", "The learned potential PET-OMat, finite-difference Hessian to precondition DFT's relaxation, 2 runs (12 atoms): 8 to 9 s each on 4 vCPUs (AMD EPYC).", "VASP, r²SCAN relaxation, 2 runs (12 atoms, 3 steps): 3.2 min (16 k-points) and 4.0 min (60 k-points) on 16 vCPUs.", "VASP, r²SCAN single point with band energies (12 atoms, 45 k-points, bands at 163 k-points): 6.3 min on 16 vCPUs (Intel Xeon).", "Together these used 3.8 vCPU-hours."]}}